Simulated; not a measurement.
{"formula": "Li2PO2N", "space_group": "Cmc2_1", "property": "orbital make-up of the electronic states", "method": {"name": "r²SCAN, with Löwdin's projections of the states", "program": "our DFT code", "known_error": "In our tests on 61 crystals, our DFT code and VASP agreed within 0.05 eV on a centre and 1 point on a share nine times in ten, but another choice of orbitals often changes a share by 10 to 60% of itself, and typically moves a centre by 0.1 eV, or by 0.3 for an early metal's d and 0.7 for a metal's p."}, "notes": ["Our DFT code projects the states on free atoms' orbitals, made orthogonal by Löwdin's method, and our own script averages over energy, so counts and shares are approximate.", "A shell's centre is the mean energy of the middle 80% of its filled states, over all its element's atoms, and its marks are the means around their 10% and 90% points. Its count includes its share of the bonds, so a formally empty shell has one too.", "What a shell has below the lowest energy that is counted, as in the 2s bands of N, O and F, is left out, so its count can be short.", "Energies are from the valence-band top, and states are counted down to −12 eV. A shell may have gaps between its marks, so its centre is a mean and needn't be a level. Weight in a distant band can pull a mark far out, and the centre too.", "The shares of the highest filled and the lowest empty state are means over any states that are degenerate with them. Those within 0.3 eV can differ, since a flatter band nearby can outweigh that state.", "The remaining notes are on the crystal's structure and ground state.", "The gap in r²SCAN is typically 20 to 30% too narrow, by our tests."], "caution": "Some of these results are doubtful; see the notes after them.", "values": {"filled_shells": {"P 3p": {"electrons_per_atom": 1.2, "centre_eV": -5.65, "lower_mark_eV": -8.2, "upper_mark_eV": -2.9}, "O 2p": {"electrons_per_atom": 5.2, "centre_eV": -3.1, "lower_mark_eV": -5.9, "upper_mark_eV": -1.0}, "N 2p": {"electrons_per_atom": 4.6, "centre_eV": -2.62, "lower_mark_eV": -7.9, "upper_mark_eV": -0.2}}, "shares_within_0.3_eV_of_the_valence_band_top_percent": {"N 2p": 61, "O 2p": 35, "P 3p": 1, "the rest": 2}, "shares_within_0.3_eV_of_the_conduction_band_bottom_percent": {"O 2p": 2, "N 2p": 1, "the rest": 97}, "shares_of_the_highest_filled_state_percent": {"N 2p": 60, "O 2p": 38, "the rest": 2}, "shares_of_the_lowest_empty_state_percent": {"O 2p": 1, "the rest": 99}}, "structure": {"cell": {"a": 9.015, "b": 5.385, "c": 4.701}, "sites": [["Li", "8b", 0.1663, 0.1585, 0], ["P", "4a", 0, 0.3448, 0.4982], ["O", "8b", 0.1397, 0.1932, 0.4161], ["N", "4a", 0, 0.385, 0.8425]], "relaxed_in": "r²SCAN", "starting_structure": "a calculated one from the Materials Project"}, "ground_state": {"method": "r²SCAN", "program": "our DFT code", "energy_above_hull_meV_per_atom": 0, "magnetic_order": "none"}, "notes_on_the_results": {"notes": ["The rest of the states lies in shells that aren't named, such as most elements' outer s, or in no orbital, as between the atoms. At the conduction-band bottom it is so large that the named shells are a poor description. Most metals' empty p shells aren't projected on, so their neighbours' counts and shares take in part of that weight."]}, "run_times": {"this_property": ["Our DFT code, r²SCAN single point with density of states (12 atoms, 6×6×6 k-mesh, 12×12×12 k-mesh for the density of states): 20 s on 16 vCPUs (AMD EPYC)."]}}